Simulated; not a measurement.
{"formula": "Ba4Ag3Ge20", "space_group": "Pm-3n", "property": "relaxed structure and ground state", "method": {"name": "B3LYP", "program": "dft", "in_general": "The crystal is relaxed with density functional theory in a plane-wave PAW code, using B3LYP, a hybrid functional that was fitted to molecules, with a fifth of exact exchange, with spin. DFT starts from a learned potential's guess (PET-MAD or PET-OMat) where that lies near the starting structure, and from the starting structure too where the guess goes far. A few collinear magnetic orders are tried wherever a moment survives, and the relaxation keeps the starting symmetry unless such an order lowers it. All this is at 0 K, for perfectly ordered crystals, without zero-point energy, spin–orbit coupling, a Hubbard U or long-range dispersion forces. Here r²SCAN relaxes each crystal first and searches its magnetic orders. B3LYP then relaxes it again on a coarser k-mesh, and its energy is corrected to the usual mesh by the change that r²SCAN shows between the two. In HSE06, where we tested it, that leaves an error of about 2 meV per atom in an insulator, and up to 20 in a metal. Where both functionals give a crystal no moments and a gap of over 0.15 eV, and r²SCAN shows that the coarser mesh displaces its structure, that is corrected in the same way."}, "notes": ["B3LYP began from r²SCAN's result, and ran on a coarser k-mesh. Its energy is corrected to the usual mesh by the change that r²SCAN shows between the two, which in a metal leaves it uncertain by 5 to 20 meV per atom."], "structure": {"cell": {"a": 11.112}, "sites": [["Ba", "2a", 0, 0, 0], ["Ba", "6c", 0.25, 0, 0.5], ["Ag", "6d", 0.25, 0.5, 0], ["Ge", "16i", 0.1832, 0.1832, 0.1832], ["Ge", "24k", 0, 0.1147, 0.3057]], "relaxed_in": "B3LYP", "starting_structure": "a calculated one from the Materials Project", "before_relaxation": {"space_group": "Pm-3n", "cell": {"a": 11.02}, "sites": [["Ba", "2a", 0, 0, 0], ["Ba", "6c", 0.25, 0, 0.5], ["Ag", "6d", 0.25, 0.5, 0], ["Ge", "16i", 0.1829, 0.1829, 0.1829], ["Ge", "24k", 0, 0.1152, 0.3073]]}}, "values": {"volume_Å3_per_atom": 25.41, "density_g_per_cm3": 5.63, "formation_energy_eV_per_atom": -0.243, "band_gap_eV": 0.0, "magnetic_order": "none"}, "notes_on_the_results": {"notes": ["Relaxed Ba₄Ag₃Ge₂₀: space group Pm-3n, 54 atoms in the primitive cell, 25.41 Å³ per atom, 5.63 g/cm³", "Neighbours: Ba1 has 20 Ge (8 at 3.53 and 12 at 3.63 Å). Ba2 has 16 Ge (8 at 3.74 and 8 at 4.13 Å) and 4 Ag at 3.93 Å [4 more Ge at 4.33 Å]. Ag has 4 Ge at 2.63 Å and 4 Ba at 3.93 Å. Ge1 has 4 Ge (3 at 2.56 and 1 at 2.57 Å), 4 Ba (1 at 3.53 and 3 at 4.13 Å) and 3 Ag at 4.13 Å [9 more Ge at 4.07 to 4.18 Å]. Ge2 has 3 Ge (1 at 2.55 and 2 at 2.56 Å), 1 Ag at 2.63 Å and 3 Ba (1 at 3.63 and 2 at 3.74 Å) [1 more Ba at 4.33 Å].", "Formation energy: −0.243 eV per atom, from bcc Ba (space group Im-3m), fcc Ag (space group Fm-3m) and Ge (space group Fd-3m).", "Magnetism: no moments.", "r²SCAN had relaxed the crystal to 23.85 Å³ per atom.", "Band gap (B3LYP): none, so it is a metal."]}, "run_times": {"this_calculation": ["The learned potential PET-MAD, first guess at the structure, which DFT may not use (54 atoms): 9 s on 4 vCPUs (AMD EPYC).", "r²SCAN single point, 3 runs (54 atoms): from 25 s to 30 s (both of those: 5×5×5 k-mesh) on 16 vCPUs, summing to 82 s.", "r²SCAN single point (54 atoms, 4 k-points): 30 s on 4 vCPUs (Intel Xeon).", "r²SCAN relaxation (54 atoms, 32 k-points, 4 steps): 29 s on 16 vCPUs (AMD EPYC).", "B3LYP relaxation (54 atoms, 4 k-points, 4 steps): 23 min on 32 vCPUs (Intel Xeon).", "Together these used 13 vCPU-hours."]}}